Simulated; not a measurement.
{"subject": "Diffusion of one Cu adatom at a B step (with a triangular microfacet), with Ti in every second site of its edge, of Cu(111)", "series": ["Cu adatoms at a B step (with a triangular microfacet) of Cu(111), with a solute in its edge, in which the solute changes"], "substrate": "The cell has Cu₉₄Ti₂ and one adatom, in 10.08 × 11.82 Å at 90°, and is 24.2 Å high. It was cut from the fcc crystal (a = 3.564 Å in PBEsol), with close-packed rows along x, and its lowest 48 atoms are held. The slab is the vicinal (3 3 2) face, whose straight steps have no kinks and lie only five or six rows apart. The added element's arrangement is a chosen model, and wasn't compared with others, such as mixed, clustered or misfitted ones. The clean slab was relaxed in each semilocal method, also from one random shake, which found nothing lower by over 0.02 eV. No other reconstruction was tried, whatever the real face does.", "method": {"PBEsol": "Plane-wave PAW in the DFT code, with a cutoff of 420 eV (the middle of a smooth one), 3 × 3 k-points centred on Γ, Gaussian smearing of 0.15 eV extrapolated to zero, and a dipole correction. Sites and saddles were run without spin, unless a test of each found a lower magnetic state. Each site and saddle is converged to 0.03 eV/Å on DFT's own forces, and each saddle's DFT curvature along its path is negative or nearly zero, unless a doubt says otherwise. Forces had an SCF tolerance of 1e-6 eV an atom, which is looser than the default. Each energy had the default, and the program's search for lower electronic states. In a magnetic slab that search keeps the order of the slab's moments.", "r²SCAN+rVV10": "Converged in the same way at its own lattice constant (-0.1%), with a cutoff of 450 eV. Its points began at PBEsol's, and it had no search of its own for other sites or paths.", "RPBE": "Converged in the same way at its own lattice constant (+3.1%), with a cutoff of 420 eV. Its points began at PBEsol's, and it had no search of its own for other sites or paths.", "search": "The learned potential PET-MAD-S v1.6.0, corrected to this case's 31 PBEsol points, proposed the structures. From 23 unlike places it found 8 sites and traced 6 paths between sites, and 5 exchanges with one surface atom, of which DFT followed the lowest if it came within about 0.6 eV of the hops. Every energy here is DFT's, but which sites a saddle joins, and the stability of each point in other directions, rest on that corrected potential.", "left_out": "The energies have no zero-point or thermal part, and no spin–orbit coupling. The cell is neutral, and the surface has no defects but those named."}, "known_errors": ["Against 5 measured barriers along steps, r²SCAN+rVV10's median error is 35% (0.27 eV), and against 10 measured Ehrlich–Schwoebel barriers it is 0.15 eV (120% of their mean size), with 0.68 eV the worst. PBEsol's are 39% and 136%, and RPBE's 30% and 98%. Always guessing the median measured value would err by 18% and 0.05 eV (44%), so both miss our marks. It was noticed afterwards that one measured descent probably counts from a trap at the step's brink. Counted so, r²SCAN+rVV10's median error falls to 0.10 eV (85%), which still misses. Real steps have kinks, at which descent can be easier. On flat faces, mostly of metals, r²SCAN+rVV10's barriers have a median error of 26% against 87 measurements, which misses our mark of 20%.", "Against 26 measured adsorption energies of metal atoms, nearly all on metals, r²SCAN+rVV10's median error is 26% (0.53 eV; always guessing the measured median gives 15%), and it binds too strongly in 21. That misses our mark of 10%.", "A harder search from other starts, begun on another potential, was made for 7 random cases of this sort (1 slower one had not ended, and may do worse). It changed none of 27 barriers by over 0.03 eV, and 1 more had a value in only one of the searches. Rearranged structures are only met by chance, and it met one over 0.1 eV below the usual search's lowest in none of those cases.", "In 4 random cases at steps, one more layer with a finer k-mesh and more vacuum changed barriers by a mean of 0.02 eV (4% of their mean size) and at most 0.05 eV, and adsorption energies by a mean of 0.01 eV (1% or less of their mean size) and at most 0.01 eV. It changed one case's Ehrlich–Schwoebel barriers by more, from +0.09 to -0.06 eV by a hop, and from -0.07 to -0.16 by exchange. Wider terraces weren't tried. "], "meanings": "An adsorption energy is from the clean slab and the free atom, and is negative where the atom binds. The terrace's hop runs along the step, between the first and second rows behind the edge's own. A barrier for descending counts from the lowest site at the brink, or from the terrace's if the brink has none. An Ehrlich–Schwoebel barrier is the descent's saddle less that of the terrace's hop. In an exchange the adatom takes the place of an atom of the edge, and pushes it out to the step's foot. Exchange on the terrace and along the foot isn't covered, though on some (100) faces it is the terrace's easier move.", "doubts": ["Some of these results are doubtful; see the notes after them."], "energies_eV": {"barrier for hopping on the terrace": {"PBEsol": 0.057, "r²SCAN+rVV10": 0.052, "RPBE": 0.047}, "barrier for hopping along the step's foot": {"PBEsol": 0.667, "r²SCAN+rVV10": 0.718, "RPBE": 0.561}, "barrier for descending by a hop": {"PBEsol": 0.486, "r²SCAN+rVV10": 0.5, "RPBE": 0.269}, "Ehrlich–Schwoebel barrier, by a hop": {"PBEsol": 0.229, "r²SCAN+rVV10": 0.166, "RPBE": -0.01}, "barrier for descending by exchange": {"PBEsol": 0.039, "r²SCAN+rVV10": 0.058, "RPBE": 0.002}, "Ehrlich–Schwoebel barrier, by exchange": {"PBEsol": -0.218, "r²SCAN+rVV10": -0.276, "RPBE": -0.277}, "energy at the step's foot, from the terrace": {"PBEsol": -0.764, "r²SCAN+rVV10": -0.786, "RPBE": -0.632}, "adsorption energy at the step's foot": {"PBEsol": -3.851, "r²SCAN+rVV10": -3.929, "RPBE": -2.93}}, "agreement_between_methods": ["The barrier for hopping along the step's foot spans 0.157 eV among these 3 methods, or 24% of their mean size.", "The adsorption energy at the step's foot spans 0.999 eV among these 3 methods, or 28% of their mean size.", "Of descent by a hop and descent by exchange, descent by exchange is lower in PBEsol, r²SCAN+rVV10 and RPBE."], "rates_per_second": {"about": "At 25, 100, 250 and 400 °C, for crossing one copy of that saddle from the site that its barrier counts from, by transition-state theory with no tunnelling or recrossing. Every method takes PBEsol's prefactors, which treat the adatom alone, on a held slab, as a quantum harmonic oscillator. The prefactors haven't been checked against measurements, and an error of 0.1 eV in a barrier changes a rate 49-fold at 25 °C and 5.6-fold at 400 °C.", "hopping on the terrace": {"prefactor": "2.1e12, 2.1e12, 2.1e12, 2.1e12 (from vibrations of 2.7, 2.9 and 5.8 THz at the site, and 3.7 and 5.9 THz across the saddle)", "note": "The barrier is under 3 kT from 25 °C in PBEsol, r²SCAN+rVV10 and RPBE. The motion is then no longer by separate hops, and the rate is only a scale.", "PBEsol": "2.3e11, 3.6e11, 5.9e11, 7.8e11", "r²SCAN+rVV10": "2.8e11, 4.2e11, 6.6e11, 8.5e11", "RPBE": "3.4e11, 4.9e11, 7.4e11, 9.3e11", "fastest_over_slowest": "1.5, 1.4, 1.2, 1.2"}, "hopping along the step's foot": {"prefactor": "2.6e12, 2.6e12, 2.6e12, 2.6e12 (from vibrations of 2.7, 4.8 and 5.0 THz at the site, and 4.3 and 5.6 THz across the saddle)", "PBEsol": "1.4e1, 2.6e3, 9.9e5, 2.7e7", "r²SCAN+rVV10": "1.9e0, 5.3e2, 3.2e5, 1.1e7", "RPBE": "8.7e2, 7.0e4, 1.0e7, 1.7e8", "fastest_over_slowest": "4.5e2, 1.3e2, 33, 15"}, "descending by a hop": {"prefactor": "2.7e12, 2.7e12, 2.7e12, 2.7e12 (from vibrations of 2.1, 3.1 and 5.9 THz at the site, and 2.7 and 5.3 THz across the saddle)", "PBEsol": "1.6e4, 7.3e5, 5.5e7, 6.1e8", "r²SCAN+rVV10": "9.5e3, 4.7e5, 4.1e7, 4.8e8", "RPBE": "7.6e7, 6.2e8, 6.8e9, 2.6e10", "fastest_over_slowest": "8.0e3, 1.3e3, 1.7e2, 54"}, "descending by exchange": {"prefactor": "2.1e12, 2.1e12, 2.1e12, 2.1e12 (assumed to be that for hopping on the terrace, so these rates may be tenfold off or more)", "note": "The barrier is under 3 kT from 25 °C in PBEsol, r²SCAN+rVV10 and RPBE. The motion is then no longer by separate hops, and the rate is only a scale.", "PBEsol": "4.6e11, 6.2e11, 8.8e11, 1.1e12", "r²SCAN+rVV10": "2.2e11, 3.4e11, 5.8e11, 7.7e11", "RPBE": "1.9e12, 2.0e12, 2.0e12, 2.0e12", "fastest_over_slowest": "8.8, 5.7, 3.5, 2.6"}}, "sites_and_saddles_in_PBEsol": {"terrace site": {"nearest_neighbours_A": "2 Cu at 2.33, 1 Cu at 2.35", "distance_beyond_the_edge's_row_A": -2.77, "height_over_the_edge's_row_A": 1.91, "most_displaced_atom_of_the_slab": "Cu, by 0.06 Å", "adatom's_Bader_charge_e": 0.03, "adatom's_Hirshfeld_moment_muB": 0.0, "change_in_the_work_function_eV": -0.23, "atoms_around_the_adatom_A": "Cu 0.00 0.00 0.00; Cu 1.32 1.02 -1.64; Cu -1.32 1.01 -1.64; Cu 0.00 -1.17 -2.04; Cu 0.00 3.07 -1.38; Cu 2.51 -1.14 -1.99; Cu -2.52 -1.14 -1.99; Cu 1.26 -0.05 -3.90; Cu -1.26 -0.05 -3.90; Cu 0.00 2.10 -3.57"}, "saddle on the terrace": {"energy_over_the_terrace_site_eV": 0.057, "nearest_neighbours_A": "1 Cu at 2.28, 1 Cu at 2.29, 1 Cu at 2.65", "distance_beyond_the_edge's_row_A": -3.21, "height_over_the_edge's_row_A": 1.9, "most_displaced_atom_of_the_slab": "Cu, by 0.13 Å", "adatom's_Bader_charge_e": 0.03, "adatom's_Hirshfeld_moment_muB": 0.0, "change_in_the_work_function_eV": -0.21, "adatom's_rough_share_of_the_motion_along_the_path": 0.97, "atoms_around_the_adatom_A": "Cu 0.00 0.00 0.00; Cu 0.64 1.50 -1.59; Cu -0.73 -0.77 -2.03; Cu 1.78 -0.70 -1.84; Cu -1.90 1.38 -1.45; Cu 0.57 -2.86 -2.31; Cu 3.11 1.42 -1.54; Cu -3.22 -0.72 -1.93; Cu -0.68 3.53 -1.31; Cu 0.57 0.38 -3.84; Cu -1.97 -2.87 -2.33"}, "site at the brink": {"energy_over_the_terrace_site_eV": -0.2, "nearest_neighbours_A": "1 Cu at 2.28, 1 Cu at 2.39, 1 Cu at 2.40", "distance_beyond_the_edge's_row_A": -1.07, "height_over_the_edge's_row_A": 1.86, "most_displaced_atom_of_the_slab": "Cu, by 0.16 Å", "adatom's_Bader_charge_e": -0.1, "adatom's_Hirshfeld_moment_muB": 0.01, "cell's_moment_muB": 0.97, "change_in_the_work_function_eV": -0.13, "atoms_around_the_adatom_A": "Cu 0.00 0.00 0.00; Cu 0.03 1.53 -1.69; Cu -1.26 -0.72 -1.89; Cu 1.31 -0.71 -1.88; Ti -2.48 1.50 -1.38; Ti 2.54 1.51 -1.39; Cu 0.02 -2.84 -2.26; Cu 0.02 0.42 -3.83"}, "saddle of the descent by a hop": {"energy_over_the_terrace_site_eV": 0.286, "nearest_neighbours_A": "1 Cu at 2.28, 1 Ti at 2.49", "distance_beyond_the_edge's_row_A": 1.09, "height_over_the_edge's_row_A": 1.84, "most_displaced_atom_of_the_slab": "Ti, by 0.05 Å", "adatom's_Bader_charge_e": -0.25, "adatom's_Hirshfeld_moment_muB": 0.03, "cell's_moment_muB": 0.85, "change_in_the_work_function_eV": 0.01, "adatom's_rough_share_of_the_motion_along_the_path": 0.99, "atoms_around_the_adatom_A": "Cu 0.00 0.00 0.00; Cu 0.85 -0.75 -1.98; Ti -1.69 -0.57 -1.73; Cu -0.44 -2.82 -2.25; Cu -0.44 0.48 -3.71; Ti 3.33 -0.59 -1.77; Cu 2.10 -2.84 -2.25"}, "saddle of the descent by exchange": {"energy_over_the_terrace_site_eV": -0.161, "nearest_neighbours_A": "1 Cu at 2.27, 2 Cu at 2.39", "distance_beyond_the_edge's_row_A": -0.88, "height_over_the_edge's_row_A": 1.72, "most_displaced_atom_of_the_slab": "Cu, by 0.51 Å", "adatom's_Bader_charge_e": -0.16, "adatom's_Hirshfeld_moment_muB": 0.02, "cell's_moment_muB": 1.22, "change_in_the_work_function_eV": -0.01, "adatom's_rough_share_of_the_motion_along_the_path": 0.17, "atoms_around_the_adatom_A": "Cu 0.00 0.00 0.00; Cu 0.02 1.67 -1.53; Cu -1.26 -0.94 -1.79; Cu 1.29 -0.93 -1.79; Ti -2.45 1.27 -1.30; Ti 2.49 1.27 -1.30; Cu 0.01 0.25 -3.66; Cu 0.01 -3.06 -2.17"}, "site at the step's foot": {"energy_over_the_terrace_site_eV": -0.764, "nearest_neighbours_A": "1 Cu at 2.37, 1 Cu at 2.38, 1 Cu at 2.40, 1 Cu at 2.57, 1 Ti at 2.59", "distance_beyond_the_edge's_row_A": 2.21, "height_over_the_edge's_row_A": -0.0, "most_displaced_atom_of_the_slab": "Cu, by 0.10 Å", "adatom's_Bader_charge_e": -0.18, "adatom's_Hirshfeld_moment_muB": 0.0, "change_in_the_work_function_eV": 0.09, "atoms_around_the_adatom_A": "Cu 0.00 0.00 0.00; Cu 0.91 1.24 -1.80; Cu 0.86 -2.20 -0.30; Cu -0.40 -0.97 -2.16; Cu -1.62 1.14 -1.63; Ti -1.67 -1.98 -0.14; Cu 2.12 -0.93 -2.07; Cu -0.39 3.30 -1.36; Cu -2.93 -0.94 -2.10; Ti 3.37 -2.01 -0.14; Cu 3.40 1.19 -1.72; Cu 0.87 -3.14 -2.54; Cu 0.87 0.10 -4.04; Cu 2.15 3.33 -1.38"}, "saddle along the step's foot": {"energy_over_the_terrace_site_eV": -0.098, "nearest_neighbours_A": "1 Cu at 2.27, 1 Ti at 2.39, 2 Cu at 2.58", "distance_beyond_the_edge's_row_A": 2.31, "height_over_the_edge's_row_A": -0.01, "most_displaced_atom_of_the_slab": "Ti, by 0.31 Å", "adatom's_Bader_charge_e": -0.16, "adatom's_Hirshfeld_moment_muB": 0.0, "change_in_the_work_function_eV": 0.03, "adatom's_rough_share_of_the_motion_along_the_path": 0.92, "atoms_around_the_adatom_A": "Cu 0.00 0.00 0.00; Cu 0.00 1.20 -1.92; Ti 0.00 -2.39 -0.03; Cu 1.23 -1.04 -2.01; Cu -1.24 -1.04 -2.01; Cu 2.50 1.08 -1.71; Cu -2.50 1.08 -1.71; Cu 2.51 -2.30 -0.35; Cu -2.51 -2.30 -0.35; Cu 1.27 3.22 -1.39; Cu -1.27 3.22 -1.39; Cu 0.00 -0.02 -4.04; Cu 0.00 -3.21 -2.47"}}, "clean_surface": {"work_function_eV": {"PBEsol": 4.3, "r²SCAN+rVV10": 4.26, "RPBE": 4.03}, "largest_Hirshfeld_moment_of_an_atom_muB": {"PBEsol": 0.0, "r²SCAN+rVV10": 1.33, "RPBE": 1.0}}, "free_atom": {"moment_muB": {"PBEsol": 1.0, "r²SCAN+rVV10": 1.0, "RPBE": 1.0}}, "notes_on_the_results": {"doubts": ["The clean slab is magnetic in r²SCAN+rVV10 (up to 1.33 μB on an atom) and RPBE (up to 1.00 μB on an atom), but not in PBEsol. That magnetism may be an error of the functional, which its values then carry."]}, "run_times": ["r²SCAN+rVV10 relaxation of a bulk metal in the DFT code (1 atoms): 8 s on 8 vCPUs (AMD EPYC).", "r²SCAN+rVV10 relaxation of a clean slab (96 atoms): 2,038 s on 16 vCPUs (AMD EPYC).", "PBEsol relaxation of a bulk metal in the DFT code (1 atoms): 7 s on 8 vCPUs (AMD EPYC).", "PBEsol relaxation of a clean slab, 2 runs (96 atoms): 220 to 763 s each on 16 vCPUs (AMD EPYC).", "search for sites and paths on the learned potential PET-MAD-S v1.6.0 (97 atoms): 1,322 s on 8 vCPUs (AMD EPYC).", "PBEsol single points that steer the search in the DFT code, 5 runs (97 atoms): 160 to 401 s each on 16 vCPUs (AMD EPYC, Intel Xeon).", "search for sites and paths on the learned potential PET-MAD-S v1.6.0, corrected to the DFT points so far, 2 runs (97 atoms): 837 to 1,089 s each on 8 vCPUs (AMD EPYC).", "PBEsol points that settle a minimum, and its search for lower states, in the DFT code, 3 runs (97 atoms): 626 to 1,564 s each on 16 vCPUs (AMD EPYC, Intel Xeon).", "PBEsol points that settle a saddle, and its search for lower states, in the DFT code, 5 runs (97 atoms): 759 to 1,521 s each on 16 vCPUs (AMD EPYC, Intel Xeon).", "PBEsol single point of a clean slab, with the search for lower states, in the DFT code (96 atoms): 926 s on 16 vCPUs (Intel Xeon).", "PBEsol states of a free atom in the DFT code (1 atoms): 11 s on 8 vCPUs (AMD EPYC).", "PBEsol single points for the adatom's vibrations in the DFT code, 6 runs (97 atoms): 170 to 682 s each on 16 vCPUs (AMD EPYC, Intel Xeon).", "r²SCAN+rVV10 single point of a clean slab, with the search for lower states, in the DFT code (96 atoms): 2,270 s on 16 vCPUs (Intel Xeon).", "r²SCAN+rVV10 states of a free atom in the DFT code (1 atoms): 31 s on 8 vCPUs (AMD EPYC).", "r²SCAN+rVV10 points that settle a minimum, and its search for lower states, in the DFT code, 3 runs (97 atoms): 933 to 1,528 s each on 32 vCPUs (AMD EPYC).", "r²SCAN+rVV10 points that settle a saddle, and its search for lower states, in the DFT code, 5 runs (97 atoms): 684 to 1,771 s each on 32 vCPUs (AMD EPYC).", "RPBE relaxation of a bulk metal in the DFT code (1 atoms): 6 s on 8 vCPUs (AMD EPYC).", "RPBE relaxation of a clean slab, 2 runs (96 atoms): 356 to 776 s each on 16 vCPUs (AMD EPYC, Intel Xeon).", "RPBE single point of a clean slab, with the search for lower states, in the DFT code (96 atoms): 690 s on 16 vCPUs (AMD EPYC).", "RPBE states of a free atom in the DFT code (1 atoms): 11 s on 8 vCPUs (AMD EPYC).", "RPBE points that settle a minimum, and its search for lower states, in the DFT code, 3 runs (97 atoms): 634 to 1,677 s each on 16 vCPUs (AMD EPYC, Intel Xeon).", "RPBE points that settle a saddle, and its search for lower states, in the DFT code, 5 runs (97 atoms): 634 to 1,496 s each on 16 vCPUs (AMD EPYC, Intel Xeon)."]}